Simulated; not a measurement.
{"formula": "LaBiOSe2", "space_group": "P4/nmm", "property": "Seebeck coefficient against doping and temperature", "of": {"carriers": "holes"}, "method": {"name": "Boltzmann equation at a constant relaxation time, on r²SCAN's bands with spin–orbit coupling and without rVV10", "program": "The DFT code and BoltzTraP2 26.3.1", "known_error": "In our tests on 18 doped crystals with gaps under 1 eV in r²SCAN, it missed 76 measured coefficients by 24 μV/K in the median, and nine in ten by under 100. Our checks add no k-points between the lines that a note describes, so a value can occasionally be off by several times what they show, above all where many bands cross near an edge, as in a supercell."}, "notes": ["The undoped values hang on the gap, and the coefficient above all on the assumption that electrons and holes have the same relaxation time. At 300 K they hold only for a perfect crystal, since a real one's defects can outnumber so few carriers.", "Each mass is that of one parabolic band with as many holes and the same conductivity or Seebeck coefficient. Those are of the holes alone, and count the undoped crystal's own among them.", "While one sign of carrier conducts, the coefficient depends on how the relaxation time changes with energy, and not on its length. The second set of values has scattering in proportion to the density of states, which in doped crystals missed measurements by more, nearly always falling short, and sometimes had the wrong sign.", "Doping only moves the Fermi level in the static crystal's bands, which is crude at 10²¹ per cm³. Phonon drag and polarons are left out, and whether the crystal can be so doped or so heated isn't calculated.", "The remaining notes are on the crystal's structure and ground state.", "The ground state's two gaps alone don't show whether spin–orbit coupling has inverted the bands.", "Without spin–orbit coupling, the gap in r²SCAN+rVV10 of a compound of Pb, Bi or Po can be far wider than the real one, as it is in PbTe and Bi₂Te₃.", "With spin–orbit coupling a gap in r²SCAN+rVV10 is usually too narrow, unless the bands are inverted, so it needn't be nearer the real one than the gap without."], "caution": "Some of these results are doubtful; see the notes after them.", "values": {"net_doping_per_cm3": [1e+18, 1e+19, 1e+20, 1e+21], "seebeck_coefficient_microvolt_per_K": {"300 K": [486, 292, 100, 50], "600 K": [-84, 260, 189, 95], "900 K": [-116, -42, 223, 129]}, "seebeck_coefficient_with_scattering_by_density_of_states_microvolt_per_K": {"300 K": [476, 285, 78, -9], "600 K": [-213, 140, 126, -10], "900 K": [-202, -172, 94, 15]}, "seebeck_coefficient_by_axis_microvolt_per_K": {"a": {"300 K": [486, 292, 100, 50], "600 K": [-84, 259, 189, 94], "900 K": [-117, -43, 222, 128]}, "c": {"300 K": [479, 288, 146, 165], "600 K": [441, 483, 335, 204], "900 K": [482, 499, 421, 235]}}, "conductivity_over_relaxation_time_1e18_per_ohm_m_s": {"300 K": [0.11, 1.0, 8.7, 40], "600 K": [0.62, 0.92, 6.8, 38], "900 K": [2.9, 2.7, 5.5, 35]}, "conductivity_over_relaxation_time_by_axis_1e18_per_ohm_m_s": {"a": {"300 K": [0.16, 1.5, 13, 59], "600 K": [0.93, 1.4, 10, 57], "900 K": [4.4, 4.0, 8.3, 52]}, "c": {"300 K": [0.00038, 0.0036, 0.03, 0.58], "600 K": [0.0015, 0.0044, 0.043, 0.81], "900 K": [0.01, 0.014, 0.066, 0.89]}}, "undoped_seebeck_coefficient_microvolt_per_K": {"300 K": -221, "600 K": -145, "900 K": -123}, "undoped_seebeck_coefficient_with_scattering_by_density_of_states_microvolt_per_K": {"300 K": -397, "600 K": -250, "900 K": -204}, "undoped_seebeck_coefficient_by_axis_microvolt_per_K": {"a": {"300 K": -222, "600 K": -146, "900 K": -124}, "c": {"300 K": 245, "600 K": 400, "900 K": 479}}, "undoped_conductivity_over_relaxation_time_1e18_per_ohm_m_s": {"300 K": 0.012, "600 K": 0.66, "900 K": 3.0}, "undoped_conductivity_over_relaxation_time_by_axis_1e18_per_ohm_m_s": {"a": {"300 K": 0.018, "600 K": 0.99, "900 K": 4.5}, "c": {"300 K": 2.3e-05, "600 K": 0.0014, "900 K": 0.01}}, "undoped_carriers_of_each_sign_per_cm3": {"300 K": 3.8e+16, "600 K": 2.6e+18, "900 K": 1.4e+19}, "fermi_level_below_the_valence_band_top_eV": {"300 K": [-0.1, -0.04, 0.05, 0.24], "600 K": [-0.18, -0.12, 0.01, 0.22], "900 K": [-0.21, -0.19, -0.05, 0.18]}, "conductivity_mass_in_electron_masses": {"300 K": [0.27, 0.27, 0.32, 0.71], "600 K": [0.37, 0.37, 0.42, 0.73], "900 K": [0.51, 0.52, 0.55, 0.81]}, "seebeck_mass_in_electron_masses": {"300 K": [0.97, 0.95, 0.78, 1.7], "600 K": [0.93, 0.93, 0.95, 1.7], "900 K": [1.1, 1.1, 1.2, 1.7]}, "highest_power_factor_over_relaxation_time_1e10_W_per_m_K2_s": {"300 K": 12, "600 K": 34, "900 K": 58}, "doping_at_that_power_factor_per_cm3": {"300 K": 4e+19, "600 K": 1e+21, "900 K": 1e+21}, "seebeck_coefficient_at_that_power_factor_microvolt_per_K": {"300 K": 182, "600 K": 95, "900 K": 129}, "with_a_coefficient_of_at_least_100_microvolt_per_K": {"highest_power_factor_over_relaxation_time_1e10_W_per_m_K2_s": {"600 K": 31}, "doping_at_that_power_factor_per_cm3": {"600 K": 7e+20}, "seebeck_coefficient_at_that_power_factor_microvolt_per_K": {"600 K": 101}}, "gap_of_these_bands_eV": 0.35}, "structure": {"origin_choice": 2, "cell": {"a": 4.122, "c": 14.644}, "sites": [["La", "2c", 0.25, 0.25, 0.0829], ["Bi", "2c", 0.25, 0.25, 0.6328], ["O", "2a", 0.75, 0.25, 0], ["Se", "2c", 0.25, 0.25, 0.3978], ["Se", "2c", 0.25, 0.25, 0.8121]], "relaxed_in": "r²SCAN+rVV10", "starting_structure": "a calculated one from the Materials Project"}, "ground_state": {"method": "r²SCAN+rVV10", "program": "dft", "energy_above_hull_meV_per_atom": 0, "magnetic_order": "none"}, "notes_on_the_results": {"notes": ["The undoped crystal's own electrons and holes change the coefficient by 10 μV/K or more up to 10¹⁹ per cm³ at 600 K and up to 10²⁰ at 900 K, and the second set's often at heavier doping and lower temperature too. Those values, of which some even have their sign reversed, hang on the gap, and on giving electrons and holes the same relaxation time. r²SCAN usually makes a gap too narrow. HSE06 gives these bands a gap of 0.44 eV.", "The bands have a gap of 0.35 eV, against a gap of 0.89 eV without spin–orbit coupling. r²SCAN puts empty f bands too low and filled ones too high, so these results would be unreliable if the narrow f bands of La lay near a band edge, which this calculation doesn't tell.", "The sums count the calculated bands' states within 1.2 eV of the band edges, with BoltzTraP2's limit on the Fermi function's argument (fd._FD_XMAX) set to 60. For the second set, our script finds the mean squared velocity at each energy in bins of 0.005 meV, on up to eight randomly shifted k-meshes.", "BoltzTraP2 interpolated the bands from 464 k-points that symmetry leaves distinct, and misses further points near the edges by about 2 meV. The crystal's lattice planes lie up to 14.6 Å apart, so each k-point near a band edge was put on a line of 12 across the zone, at right angles to those planes. As a check, the sums were repeated with lines of half as many, and with a Fourier series that is smoother from one line to the next, each time with other random shifts. That changes the given tables of Seebeck coefficients and conductivities by 2% or less, with a coefficient's size taken as at least 86 μV/K and at most 500.", "The values without an axis are for grains of all orientations side by side. It can conduct under 5% as well along c as it does at best, so the coefficient there is of little use, and a few carriers of the other sign can set it.", "The highest power factor is sought among the dopings of 10¹⁷ to 10²¹ per cm³ that give the coefficient the carriers' own sign, and leave the Fermi level within 0.5 eV of the gap. At 600 and 900 K it is still rising at one of those limits. At 600 K its coefficient is under 100 μV/K in size, so the carriers' own conduction of heat would leave a poor thermoelectric."]}, "run_times": {"this_property": ["r²SCAN single point, 2 runs (10 atoms): 10 s (32 k-points) and 21 s (243 k-points) on 4 vCPUs (AMD EPYC).", "r²SCAN single point with band energies, 3 runs (10 atoms, 128 k-points): from 16 s (bands at 14 k-points) to 30 s (bands at 79 k-points) on 4 vCPUs (AMD EPYC), summing to 69 s.", "r²SCAN+SOC single point with band energies, 4 runs (10 atoms, 72 k-points): from 21 s (bands at 48 k-points) to 53 s (bands at 164 k-points) on 16 vCPUs, summing to 2.6 min.", "r²SCAN+SOC single point with band energies (10 atoms, 72 k-points, bands at 150 k-points): 4.7 min on 4 vCPUs (Intel Xeon).", "BoltzTraP2, band interpolation and Boltzmann transport, 3 runs (10 atoms, 8 bands): from 18 s to 41 s (both of those: 464 irreducible k-points) on 4 vCPUs (AMD EPYC), summing to 87 s.", "Together these used 73 vCPU-minutes."]}}